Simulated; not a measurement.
{"formula": "Ca2Cu5Zn5", "space_group": "Pmmm", "property": "plasma frequency and Fermi velocity", "method": {"name": "r²SCAN", "program": "The DFT code and BoltzTraP2 26.3.1", "known_error": "In our tests on 28 metals, its plasma frequencies missed the measured ones by 13% in the median and were mostly too high, most of all in the magnets Fe and FeSn, at 1.7 and 2.6 times the measured."}, "notes": ["BoltzTraP2 interpolated the bands from 1260 irreducible k-points. The sums over the Fermi surface are at 300 K, without spin–orbit coupling. The plasma frequency is Drude's, unscreened. All electrons are taken to have one mean free path λ, which isn't calculated. Correlations that make electrons heavier are left out."], "structure": {"cell": {"a": 4.059, "b": 5.174, "c": 9.059}, "sites": [["Ca", "1a", 0, 0, 0], ["Ca", "1g", 0, 0.5, 0.5], ["Cu", "1d", 0.5, 0, 0.5], ["Cu", "4v", 0.5, 0.2479, 0.2511], ["Zn", "1f", 0.5, 0.5, 0], ["Zn", "2q", 0, 0, 0.3333], ["Zn", "2r", 0, 0.5, 0.1737]], "relaxed_in": "r²SCAN", "starting_structure": "a calculated one from the Alexandria database"}, "values": {"plasma_frequency_eV": 6.47, "rms_fermi_velocity_1e5_m_per_s": 8.51, "resistivity_times_mean_free_path_1e-16_ohm_m2": 10.5, "lowest_plasma_frequency_eV": 5.56, "highest_plasma_frequency_eV": 7.98, "resistivity_times_mean_free_path_along_best_axis_1e-16_ohm_m2": 7.21, "resistivity_times_mean_free_path_along_worst_axis_1e-16_ohm_m2": 14.1}, "ground_state": {"method": "r²SCAN", "program": "dft", "energy_above_hull_meV_per_atom": 4, "magnetic_order": "none"}, "notes_on_the_results": {"notes": ["The plasma frequency is 7.98 eV along a, 5.57 along b and 5.56 along c, with a root mean square of 6.47. On their own k-mesh, these sums have 0.35 states per eV and atom at the Fermi level.", "The resistivity times λ is 7.21 × 10⁻¹⁶ Ω m² along a, 13.4 along b and 14.1 along c, with a harmonic mean of 10.5."]}, "run_times": {"this_property": ["r²SCAN single point with band energies, 8 runs (12 atoms, 252 k-points): from 8 s (bands at 80 k-points) to 42 s (bands at 630 k-points) on 16 vCPUs, summing to 3.5 min.", "BoltzTraP2, band interpolation and Boltzmann transport, 4 runs (12 atoms): from 9 s (7 bands, 80 irreducible k-points) to 26 s (7 bands, 1,260 irreducible k-points) on 4 vCPUs (AMD EPYC), summing to 65 s.", "Together these used 61 vCPU-minutes."]}}